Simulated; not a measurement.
{"formula": "MgHfTi", "space_group": "Cmcm", "property": "Bader charges", "method": {"name": "r²SCAN, with Bader's analysis of the density", "program": "our DFT code", "known_error": "In our tests on over 100 crystals, our DFT code's and VASP's mean charges of an element differed by 0.01 e in the median, and by about 0.3 e at most, in perchlorates, where our DFT code's match a calculation with all the electrons."}, "notes": ["A Bader charge is not an oxidation state: in a salt it's usually smaller, and in an alloy it also counts how the atoms share the space.", "Our own script averages the atoms' charges, and gives any maximum of the density on a bond between two like atoms of a non-metal or metalloid to those atoms.", "Electrons between the atoms, as in an electride, count as an atom's unless the density has a maximum there.", "The values leave out spin–orbit coupling."], "values": {"mean_charges_e": {"Mg": 1.13, "Hf": -1.23, "Ti": 0.1}, "mean_basin_volumes_Å3": {"Mg": 10.2, "Hf": 34.1, "Ti": 17.5}}, "structure": {"cell": {"a": 3.006, "b": 17.433, "c": 4.713}, "sites": [["Mg", "4c", 0, 0.2057, 0.25], ["Hf", "4c", 0, 0.3902, 0.25], ["Ti", "4c", 0, 0.034, 0.25]], "relaxed_in": "r²SCAN", "starting_structure": "a calculated one from the Alexandria database"}, "ground_state": {"method": "r²SCAN", "program": "our DFT code", "energy_above_hull_meV_per_atom": 85, "magnetic_order": "none"}, "run_times": {"this_property": ["Our DFT code, r²SCAN single point with Bader charges (6 atoms, 972 k-points): 65 s on 4 vCPUs (Intel Xeon)."]}}